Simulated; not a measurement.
{"formula": "Cs4OBrF", "space_group": "P2_1/m", "property": "refractive index and optical absorption", "method": {"name": "r²SCAN+rVV10 by independent particles, moved to HSE06's gap, without excitons, local fields, phonons or spin–orbit coupling", "program": "dft", "known_error": "In our tests on 54 crystals with direct gaps over 1.2 eV, it missed the refractive index measured below the gap by 3% on average, while Abbe numbers were about a quarter too high, and absorption near the edge was often only half the measured."}, "notes": ["The onsets share the error of HSE06's gap. In our tests on 150 semiconductors to which it gave 1 to 4 eV, HSE06 missed the measured gap by 0.3 eV on average, and was up to about 1 eV too narrow in ionic ones.", "The remaining notes are on the crystal's structure and ground state.", "The gap in r²SCAN+rVV10 is typically 20 to 30% too narrow, by our tests."], "values": {"refractive_index_at_long_wavelengths": 1.73, "electronic_permittivity": 2.99, "refractive_index_at_589_nm": 1.78, "refractive_index_at_589_nm_by_polarisation": {"at 32° from c": 1.75, "along b": 1.77, "at 40° from a": 1.82}, "birefringence_at_long_wavelengths": 0.059, "birefringence_at_589_nm": 0.075, "abbe_number": 17, "onset_of_direct_absorption_at_1_per_μm_eV": 3.12, "onset_above_band_gap_eV": 0.35, "onset_of_direct_absorption_at_10_per_μm_eV": 4.0, "direct_absorption_at_589_nm_per_μm": 0, "efficiency_of_an_ideal_solar_cell_0.5_μm_thick_by_direct_absorption_percent": 3.5}, "structure": {"cell": {"a": 7.394, "b": 7.338, "c": 9.108, "beta": 97.89}, "sites": [["Cs", "2e", -0.0081, 0.25, 0.407], ["Cs", "2e", 0.188, 0.25, 0.8523], ["Cs", "4f", 0.4201, 0.5001, 0.3033], ["O", "2e", 0.3315, 0.25, 0.5629], ["Br", "2e", 0.7036, 0.25, 0.0515], ["F", "2e", 0.8626, 0.25, 0.6694]], "relaxed_in": "r²SCAN+rVV10", "starting_structure": "a calculated one from the Alexandria database"}, "ground_state": {"method": "r²SCAN+rVV10", "program": "dft", "energy_above_hull_meV_per_atom": 78, "magnetic_order": "none"}, "notes_on_the_results": {"notes": ["Every transition is moved up by 0.79 eV, which makes the least direct gap 2.84 eV, as in HSE06. The band gap in HSE06 is 2.77 eV, and without phonons nothing is absorbed between the two.", "The transition across r²SCAN+rVV10's least direct gap, at Γ, is forbidden or nearly so: its Kane energy 2|p|²/m is under 0.01 eV. The first transition at that point whose mean Kane energy is 1 eV or more lies 2.80 eV higher.", "Some polarisation reaches 1 per μm at 2.96 eV, and at 3.26 eV all of them do, a spread of 0.30 eV. The first polarisation lies at 30° from a and the last at 24° from c, 88° apart.", "Up to 10 eV, the mean ε₂, smoothed by 0.1 eV, has peaks of 1.7 at 4.3 eV and 2.3 at 8.6 eV.", "Sunlight (AM1.5G) offers 3.3 mA/cm² above the band gap of 2.77 eV, of which a film 500 nm thick on a mirror, with no reflection at its front, absorbs 1.6 by direct transitions. With only the radiative loss of a perfect absorber with that gap, a film's efficiency would be 3.5%."]}, "run_times": {"this_property": ["HSE06 single point with band energies (14 atoms, 3×3×3 k-mesh, bands at 8 k-points): 42 s on 16 vCPUs (Intel Xeon).", "r²SCAN+rVV10 single point with independent-particle optics (14 atoms, 36 k-points, 18-point k-mesh for the optics, 140 bands, k·p interpolation between the k-points): 2.7 min on 4 vCPUs (Intel Xeon).", "r²SCAN+rVV10 single point with independent-particle optics (14 atoms, 36 k-points, 1 k-point for the optics, 29 empty bands): 46 s on 4 vCPUs (Intel Xeon).", "Together these used 25 vCPU-minutes."]}}